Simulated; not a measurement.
{"material": "amorphous In₁₉Sn₁₁Se₇₀", "nominal_atomic_percent": {"In": 19.0, "Se": 70.0, "Sn": 11.0}, "how_its_cells_were_made": "A learned potential (a NEP) cooled 6 melts of about 99 atoms (starting temperature 1200 K) at 2.1 to 6.3 K/ps, under 0.3 GPa, and another, PET-MAD, annealed them. VASP, in r²SCAN+rVV10 without spin, then relaxed each glass's atoms and volume at 0 K. The melts were cooled under a load, which was chosen to bring six trial glasses near their measured densities. So fast a quench leaves more disorder than a real glass has, and the composition may really crystallise or unmix.", "remarks": ["Some of these results are doubtful; see the notes after them."], "cell": "Number 5 of 5. One cell's values scatter about the glass's.", "atoms_in_the_cell": {"In": 20, "Se": 72, "Sn": 11}, "structure": {"method": "A learned potential's quench, last relaxed in r²SCAN+rVV10 by our DFT code.", "cubic_cell_side_angstrom": 14.268, "positions_angstrom": {"In": [[3.14, 12.03, 3.57], [11.24, 1.11, 12.86], [8.37, 6.88, 6.87], [2.92, 4.58, 7.09], [0.03, 2.23, 5.36], [0.32, 2.21, 0.05], [0.55, 7.01, 5.39], [6.42, 0.55, 3.1], [6.11, 6.1, 0.63], [8.2, 13.84, 10.56], [3.43, 2.29, 3.63], [8.18, 9.19, 2.36], [13.45, 3.88, 8.64], [9.75, 5.25, 1.24], [0.71, 8.92, 2.04], [2.67, 5.02, 0.96], [13.91, 10.94, 4.95], [2.56, 3.5, 11.73], [0.39, 12.89, 7.85], [7.74, 12.89, 0.19]], "Se": [[13.0, 8.43, 9.45], [10.71, 4.24, 4.54], [8.52, 2.65, 6.55], [3.69, 9.63, 6.84], [13.25, 12.35, 10.36], [8.97, 1.74, 11.8], [5.37, 4.9, 7.95], [0.23, 6.51, 9.54], [13.7, 9.99, 12.83], [8.81, 3.92, 3.2], [7.22, 7.03, 10.42], [10.82, 1.12, 4.76], [2.6, 1.18, 12.99], [2.01, 11.28, 1.28], [6.05, 10.73, 9.38], [10.69, 6.13, 9.37], [5.55, 0.06, 10.73], [8.06, 1.02, 1.12], [1.82, 9.38, 4.51], [2.52, 2.04, 6.09], [10.59, 6.41, 5.49], [12.21, 8.62, 11.63], [9.02, 9.18, 7.95], [11.87, 13.07, 13.92], [13.56, 1.23, 7.76], [4.91, 3.76, 1.43], [4.98, 8.75, 8.63], [9.92, 2.29, 8.35], [7.99, 4.9, 13.56], [13.42, 2.0, 11.63], [9.37, 11.38, 1.43], [14.14, 13.59, 14.2], [8.63, 11.79, 12.14], [2.81, 5.58, 4.65], [4.9, 4.64, 11.56], [10.31, 7.83, 1.44], [0.92, 4.73, 13.33], [6.23, 5.79, 5.92], [12.84, 8.74, 6.16], [8.51, 5.25, 9.07], [12.93, 0.54, 3.94], [2.11, 10.68, 8.42], [11.8, 4.44, 10.55], [12.26, 12.03, 6.83], [6.73, 8.9, 14.26], [0.81, 8.33, 13.71], [1.22, 3.22, 2.46], [11.96, 2.46, 0.84], [1.27, 13.04, 5.11], [7.74, 13.22, 4.64], [3.98, 0.04, 2.33], [2.11, 0.11, 9.34], [5.87, 2.46, 4.77], [6.82, 7.0, 3.01], [3.24, 7.55, 1.78], [2.72, 11.64, 11.74], [1.72, 3.51, 9.29], [9.34, 9.74, 4.73], [8.81, 8.66, 10.29], [11.34, 13.63, 9.99], [3.56, 9.54, 12.3], [8.37, 13.31, 8.0], [13.62, 6.73, 2.99], [1.79, 7.09, 7.87], [11.93, 4.68, 0.04], [5.37, 10.62, 3.17], [13.43, 4.58, 6.13], [4.72, 13.3, 6.83], [5.62, 1.98, 9.3], [4.28, 6.41, 13.0], [5.24, 12.44, 13.84], [12.75, 10.51, 2.63]], "Sn": [[4.46, 7.81, 4.38], [4.3, 10.04, 0.81], [0.63, 14.15, 11.63], [6.53, 2.56, 13.45], [11.2, 0.22, 7.3], [6.21, 10.55, 12.22], [10.24, 12.24, 3.87], [6.73, 11.44, 6.44], [6.59, 0.95, 7.04], [3.91, 12.47, 9.37], [11.6, 8.33, 3.77]]}}, "density": {"method": "The volume that VASP's r²SCAN+rVV10 gave after the learned potential's quench.", "known_error": "It was about 4% under the measured density in 32 chalcogenide glasses and films.", "g_per_cm3": 5.31}, "thermal_conductivity": {"method": "Calculated by the harmonic theory of Allen and Feldman, in r²SCAN+rVV10 without spin, by our plane-wave PAW DFT code. That relaxed the cell's atoms again at its volume, to 0.003 eV/Å, and found its force constants by perturbation theory, at 300 eV and Γ. They were interpolated to 4×4×4 wavevectors. The long-ranged forces of the Born charges are left out in this cell, where the filled and empty levels at that k-point, which may be a defect's, lie within 0.5 eV, and the levels there are smeared by 0.05 eV. A mode's diffusivity sums its couplings to the others by the heat flux, and we gave that sum's delta function a Gaussian's standard deviation of 0.37 meV, which is four spacings of the lower half of the modes. The modes have Bose–Einstein statistics, and the structure is frozen at every temperature. Anharmonicity, the long free paths of sound waves, any electrons' heat and a film's interfaces are left out.", "known_error": "It usually reads low, and it failed its check on changes. For about 35 chalcogenide glasses and films at room temperature, it gave a median of about 0.75 of the measured value, and 0.6 to 1.15 for eight in ten. Most bulk selenides read about 0.7, as did Ge₂Sb₂Te₅, the best-measured film, while one laboratory's films and two Te-rich glasses mostly read high. It followed the changes among bulk Ge–Ga–Se glasses, but among like tellurides it did worse than assuming none. Other temperatures are unchecked, and many such glasses soften or crystallise below 600 K.", "at_300_k_w_per_m_k": 0.181, "along_x_y_and_z_at_300_k_w_per_m_k": [0.196, 0.175, 0.174], "by_temperature_w_per_m_k": {"100 K": 0.162, "150 K": 0.173, "200 K": 0.178, "250 K": 0.18, "300 K": 0.181, "400 K": 0.183, "500 K": 0.183, "600 K": 0.184}}, "notes_on_the_results": {"remarks": ["5 of the 6 melts showed Bragg peaks at first, and ended amorphous only when cooled again, faster.", "1 of the 6 melts ended with crystallites or stacked layers, and is left out."]}, "run_times": ["r²SCAN+rVV10 relaxation, perturbation theory and Allen–Feldman sums in our DFT code (103 atoms): 1,007 s on 16 vCPUs (AMD EPYC)."]}